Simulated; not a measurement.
{"series": "AlN with n Zn on cation sites and n Sn on cation sites, in a cell of 48 formula units, stress-free", "what_changes": "the number n", "about": "These values are gathered from the members' own records, and the series may have further members that aren't given here. A pair of members is compared in the methods that have both. The methods disagree on it if two put it in opposite orders, each by more than any stated margin, and it's otherwise too close to tell if one is within that margin. Signs are counted likewise. A percentage is null where the mean size is within the margin. Agreement between methods doesn't show that they're right.", "quantities": [{"quantity": "the rock salt phase's energy over the wurtzite phase's, in meV per formula unit", "methods_and_checks": ["DFT, from structures that the learned potential PET-MAD proposed. Each semilocal functional has its own relaxations, and any other method is a single point on those of r²SCAN+rVV10. Rock salt's cations are always quasi-random. The nearest checks against measurements follow, for r²SCAN+rVV10. The dopant's share past which rock salt is lower than wurtzite, against where it first appears in films: 33% off on 4 values (mark 25%). This missed our marks. It's 49% against 35 to 40% in AlScN, 37% against 58% in ZnMgO, and 19% against 30% in AlCrN."], "members": [{"member": "n = 0 (Al48N48)", "r²SCAN+rVV10": 300.9, "r²SCAN": 342.2, "PBEsol": 208.7, "LDA": 194.0, "HSE06": 290.4, "RPA@r²SCAN": 313.4}, {"member": "n = 2 (Al44Zn2Sn2N48)", "r²SCAN+rVV10": 360.7, "r²SCAN": 403.2, "PBEsol": 274.6, "LDA": 264.4, "HSE06": 356.2}, {"member": "n = 4 (Al40Zn4Sn4N48)", "r²SCAN+rVV10": 381.9, "r²SCAN": 425.5, "PBEsol": 304.2, "LDA": 296.7, "HSE06": 383.9}, {"member": "n = 6 (Al36Zn6Sn6N48)", "r²SCAN+rVV10": 397.6, "r²SCAN": 442.6, "PBEsol": 328.1, "LDA": 322.8, "HSE06": 406.5}, {"member": "n = 12 (Al24Zn12Sn12N48)", "r²SCAN+rVV10": 427.5, "r²SCAN": 475.3, "PBEsol": 386.5, "LDA": 388.2, "HSE06": 456.2}], "agreement": {"margin": 2.0, "all methods": {"on_each_member's_sign": {"agree": 5, "disagree": 0}, "on_each_pair's_order": {"agree": 10, "disagree": 0}}, "r²SCAN against r²SCAN+rVV10": {"on_each_member's_sign": {"agree": 5, "disagree": 0}, "on_each_pair's_order": {"agree": 10, "disagree": 0}, "mean_difference": 44.0, "mean_absolute_difference_as_percent_of_the_mean_size": 11.8, "mean_absolute_difference_in_changes_between_members_as_percent_of_their_mean_size": 5.3}, "PBEsol against r²SCAN+rVV10": {"on_each_member's_sign": {"agree": 5, "disagree": 0}, "on_each_pair's_order": {"agree": 10, "disagree": 0}, "mean_difference": -73.3, "mean_absolute_difference_as_percent_of_the_mean_size": 19.6, "mean_absolute_difference_in_changes_between_members_as_percent_of_their_mean_size": 41.0}, "LDA against r²SCAN+rVV10": {"on_each_member's_sign": {"agree": 5, "disagree": 0}, "on_each_pair's_order": {"agree": 10, "disagree": 0}, "mean_difference": -80.5, "mean_absolute_difference_as_percent_of_the_mean_size": 21.5, "mean_absolute_difference_in_changes_between_members_as_percent_of_their_mean_size": 54.0}, "HSE06 against r²SCAN+rVV10": {"on_each_member's_sign": {"agree": 5, "disagree": 0}, "on_each_pair's_order": {"agree": 10, "disagree": 0}, "mean_difference": 4.92, "mean_absolute_difference_as_percent_of_the_mean_size": 2.9, "mean_absolute_difference_in_changes_between_members_as_percent_of_their_mean_size": 31.6}}}, {"quantity": "the wurtzite phase's gap, in eV", "methods_and_checks": ["DFT, from structures that the learned potential PET-MAD proposed. Each semilocal functional has its own relaxations, and any other method is a single point on those of r²SCAN+rVV10. The gap counts a defect's level. The nearest checks against measurements follow. The HSE06 gap, against AlScN, AlBN, AlYN and ZnMgO films: 12% off on 13 values (mark 10%); the changes are 39% off; 7 of 8 go the right way. This missed our marks."], "members": [{"member": "n = 0 (Al48N48)", "r²SCAN+rVV10": 4.89, "r²SCAN": 4.9, "PBEsol": 4.11, "LDA": 4.42, "HSE06": 5.63, "G₀W₀@r²SCAN": 6.42}, {"member": "n = 2 (Al44Zn2Sn2N48)", "r²SCAN+rVV10": 3.66, "r²SCAN": 3.66, "PBEsol": 3.05, "LDA": 3.24, "HSE06": 4.53}, {"member": "n = 4 (Al40Zn4Sn4N48)", "r²SCAN+rVV10": 2.62, "r²SCAN": 2.63, "PBEsol": 2.12, "LDA": 2.26, "HSE06": 3.51}, {"member": "n = 6 (Al36Zn6Sn6N48)", "r²SCAN+rVV10": 1.77, "r²SCAN": 1.78, "PBEsol": 1.34, "LDA": 1.46, "HSE06": 2.65}, {"member": "n = 12 (Al24Zn12Sn12N48)", "r²SCAN+rVV10": 0.9, "r²SCAN": 0.92, "PBEsol": 0.53, "LDA": 0.64, "HSE06": 1.74}], "agreement": {"margin": 0.03, "all methods": {"on_each_member's_sign": {"agree": 5, "disagree": 0}, "on_each_pair's_order": {"agree": 10, "disagree": 0}}, "r²SCAN against r²SCAN+rVV10": {"on_each_member's_sign": {"agree": 5, "disagree": 0}, "on_each_pair's_order": {"agree": 10, "disagree": 0}, "mean_difference": 0.01, "mean_absolute_difference_as_percent_of_the_mean_size": 0.4, "mean_absolute_difference_in_changes_between_members_as_percent_of_their_mean_size": 0.4}, "PBEsol against r²SCAN+rVV10": {"on_each_member's_sign": {"agree": 5, "disagree": 0}, "on_each_pair's_order": {"agree": 10, "disagree": 0}, "mean_difference": -0.538, "mean_absolute_difference_as_percent_of_the_mean_size": 19.4, "mean_absolute_difference_in_changes_between_members_as_percent_of_their_mean_size": 10.1}, "LDA against r²SCAN+rVV10": {"on_each_member's_sign": {"agree": 5, "disagree": 0}, "on_each_pair's_order": {"agree": 10, "disagree": 0}, "mean_difference": -0.364, "mean_absolute_difference_as_percent_of_the_mean_size": 13.2, "mean_absolute_difference_in_changes_between_members_as_percent_of_their_mean_size": 5.4}, "HSE06 against r²SCAN+rVV10": {"on_each_member's_sign": {"agree": 5, "disagree": 0}, "on_each_pair's_order": {"agree": 10, "disagree": 0}, "mean_difference": 0.844, "mean_absolute_difference_as_percent_of_the_mean_size": 30.5, "mean_absolute_difference_in_changes_between_members_as_percent_of_their_mean_size": 3.4}}}, {"quantity": "the barrier to uniform reversal by the layered hexagonal structure, in meV per formula unit", "methods_and_checks": ["DFT, from structures that the learned potential PET-MAD proposed. Each semilocal functional has its own relaxations, and any other method is a single point on those of r²SCAN+rVV10. A barrier is its top over the starting state, so it leaves out the larger climb from any lower structure on the way. Barriers have no measured values. The nearest checks against measurements follow, for r²SCAN+rVV10. The steepest slope of a uniform reversal's energy against its polarisation, in stress-free cells, against alloy films' coercive fields: 4.0 times as large on 9 values (mark 50%). This missed our marks. In clamped AlScN it's 6 times. Films switch by nuclei and moving walls. That slope's relative changes, against those of coercive fields: the changes are 39% off; 12 of 14 go the right way. This met our marks."], "members": [{"member": "n = 0 (Al48N48)", "r²SCAN+rVV10": 226.2, "r²SCAN": 234.8, "PBEsol": 194.5, "LDA": 194.1, "HSE06": 223.6, "RPA@r²SCAN": 243.0}, {"member": "n = 2 (Al44Zn2Sn2N48)", "r²SCAN+rVV10": 248.9, "r²SCAN": 258.0, "PBEsol": 217.8, "LDA": 218.4, "HSE06": 247.0}, {"member": "n = 4 (Al40Zn4Sn4N48)", "r²SCAN+rVV10": 259.9, "r²SCAN": 269.2, "PBEsol": 230.3, "LDA": 232.0, "HSE06": 258.3}, {"member": "n = 6 (Al36Zn6Sn6N48)", "r²SCAN+rVV10": 272.2, "r²SCAN": 281.4, "PBEsol": 244.5, "LDA": 247.8, "HSE06": 271.4}, {"member": "n = 12 (Al24Zn12Sn12N48)", "r²SCAN+rVV10": 293.7, "r²SCAN": 302.3, "PBEsol": 271.7, "LDA": 279.0, "HSE06": 296.0}], "agreement": {"margin": 2.0, "all methods": {"on_each_member's_sign": {"agree": 5, "disagree": 0}, "on_each_pair's_order": {"agree": 10, "disagree": 0}}, "r²SCAN against r²SCAN+rVV10": {"on_each_member's_sign": {"agree": 5, "disagree": 0}, "on_each_pair's_order": {"agree": 10, "disagree": 0}, "mean_difference": 8.96, "mean_absolute_difference_as_percent_of_the_mean_size": 3.4, "mean_absolute_difference_in_changes_between_members_as_percent_of_their_mean_size": 1.3}, "PBEsol against r²SCAN+rVV10": {"on_each_member's_sign": {"agree": 5, "disagree": 0}, "on_each_pair's_order": {"agree": 10, "disagree": 0}, "mean_difference": -28.4, "mean_absolute_difference_as_percent_of_the_mean_size": 10.9, "mean_absolute_difference_in_changes_between_members_as_percent_of_their_mean_size": 14.4}, "LDA against r²SCAN+rVV10": {"on_each_member's_sign": {"agree": 5, "disagree": 0}, "on_each_pair's_order": {"agree": 10, "disagree": 0}, "mean_difference": -25.9, "mean_absolute_difference_as_percent_of_the_mean_size": 10.0, "mean_absolute_difference_in_changes_between_members_as_percent_of_their_mean_size": 25.8}, "HSE06 against r²SCAN+rVV10": {"on_each_member's_sign": {"agree": 5, "disagree": 0}, "on_each_pair's_order": {"agree": 10, "disagree": 0}, "mean_difference": -0.92, "mean_absolute_difference_as_percent_of_the_mean_size": 0.7, "mean_absolute_difference_in_changes_between_members_as_percent_of_their_mean_size": 6.9}}}, {"quantity": "the barrier on the lowest free path found, in meV per formula unit", "methods_and_checks": ["DFT, from structures that the learned potential PET-MAD proposed. Each semilocal functional has its own relaxations, and any other method is a single point on those of r²SCAN+rVV10. A barrier is its top over the starting state, so it leaves out the larger climb from any lower structure on the way. On a free path the rows of atoms needn't reverse in step, so its barrier depends on the cell's size. The main method is r²SCAN+rVV10. The other methods have only the saddle that is highest in the main one. Barriers have no measured values. The nearest checks against measurements follow, for r²SCAN+rVV10. The steepest slope of a uniform reversal's energy against its polarisation, in stress-free cells, against alloy films' coercive fields: 4.0 times as large on 9 values (mark 50%). This missed our marks. In clamped AlScN it's 6 times. Films switch by nuclei and moving walls. That slope's relative changes, against those of coercive fields: the changes are 39% off; 12 of 14 go the right way. This met our marks."], "members": [{"member": "n = 0 (Al48N48)", "r²SCAN+rVV10": 95.0, "r²SCAN": 91.4, "PBEsol": 92.5, "LDA": 96.0, "HSE06": 92.0}, {"member": "n = 2 (Al44Zn2Sn2N48)", "r²SCAN+rVV10": 91.2, "r²SCAN": 87.3, "PBEsol": 88.9, "LDA": 92.7, "HSE06": 87.2}, {"member": "n = 4 (Al40Zn4Sn4N48)", "r²SCAN+rVV10": 93.4, "r²SCAN": 89.5, "PBEsol": 90.5, "LDA": 94.4, "HSE06": 89.6}, {"member": "n = 6 (Al36Zn6Sn6N48)", "r²SCAN+rVV10": 87.6, "r²SCAN": 83.9, "PBEsol": 84.3, "LDA": 88.5, "HSE06": 83.3}, {"member": "n = 12 (Al24Zn12Sn12N48)", "r²SCAN+rVV10": 90.5, "r²SCAN": 86.4, "PBEsol": 87.8, "LDA": 91.9, "HSE06": 84.7}], "agreement": {"margin": 2.0, "all methods": {"on_each_member's_sign": {"agree": 5, "disagree": 0}, "on_each_pair's_order": {"agree": 6, "disagree": 0, "too_close_to_tell": 4}}, "r²SCAN against r²SCAN+rVV10": {"on_each_member's_sign": {"agree": 5, "disagree": 0}, "on_each_pair's_order": {"agree": 8, "disagree": 0, "too_close_to_tell": 2}, "mean_difference": -3.84, "mean_absolute_difference_as_percent_of_the_mean_size": 4.2, "mean_absolute_difference_in_changes_between_members_as_percent_of_their_mean_size": 6.8}, "PBEsol against r²SCAN+rVV10": {"on_each_member's_sign": {"agree": 5, "disagree": 0}, "on_each_pair's_order": {"agree": 7, "disagree": 0, "too_close_to_tell": 3}, "mean_difference": -2.74, "mean_absolute_difference_as_percent_of_the_mean_size": 3.0, "mean_absolute_difference_in_changes_between_members_as_percent_of_their_mean_size": 13.6}, "LDA against r²SCAN+rVV10": {"on_each_member's_sign": {"agree": 5, "disagree": 0}, "on_each_pair's_order": {"agree": 7, "disagree": 0, "too_close_to_tell": 3}, "mean_difference": 1.16, "mean_absolute_difference_as_percent_of_the_mean_size": 1.3, "mean_absolute_difference_in_changes_between_members_as_percent_of_their_mean_size": 9.0}, "HSE06 against r²SCAN+rVV10": {"on_each_member's_sign": {"agree": 5, "disagree": 0}, "on_each_pair's_order": {"agree": 7, "disagree": 0, "too_close_to_tell": 3}, "mean_difference": -4.18, "mean_absolute_difference_as_percent_of_the_mean_size": 4.6, "mean_absolute_difference_in_changes_between_members_as_percent_of_their_mean_size": 34.5}}}, {"quantity": "the polarisation that reverses by the layered hexagonal structure, in μC/cm²", "methods_and_checks": ["DFT, from structures that the learned potential PET-MAD proposed. Each semilocal functional has its own relaxations, and any other method is a single point on those of r²SCAN+rVV10. The nearest checks against measurements follow, for r²SCAN+rVV10. The polarisation, against the remanent one of AlScN, AlBN, AlYN, AlGdN, GaScN and ZnMgO films: 7% off on 15 values (mark 10%); the changes are 37% off; 6 of 6 go the right way. This met our marks."], "members": [{"member": "n = 0 (Al48N48)", "r²SCAN+rVV10": 135.0, "r²SCAN": 134.7, "PBEsol": 133.8, "LDA": 136.0}, {"member": "n = 2 (Al44Zn2Sn2N48)", "r²SCAN+rVV10": 133.7, "r²SCAN": 133.4, "PBEsol": 132.7, "LDA": 134.9}, {"member": "n = 4 (Al40Zn4Sn4N48)", "r²SCAN+rVV10": 131.5, "r²SCAN": 131.1, "PBEsol": 130.7, "LDA": 132.9}, {"member": "n = 6 (Al36Zn6Sn6N48)", "r²SCAN+rVV10": 130.3, "r²SCAN": 129.9, "PBEsol": 129.8, "LDA": 132.1}, {"member": "n = 12 (Al24Zn12Sn12N48)", "r²SCAN+rVV10": 126.9, "r²SCAN": 126.4, "PBEsol": 126.8, "LDA": 129.2}], "agreement": {"margin": 0.3, "all methods": {"on_each_member's_sign": {"agree": 5, "disagree": 0}, "on_each_pair's_order": {"agree": 10, "disagree": 0}}, "r²SCAN against r²SCAN+rVV10": {"on_each_member's_sign": {"agree": 5, "disagree": 0}, "on_each_pair's_order": {"agree": 10, "disagree": 0}, "mean_difference": -0.38, "mean_absolute_difference_as_percent_of_the_mean_size": 0.3, "mean_absolute_difference_in_changes_between_members_as_percent_of_their_mean_size": 2.6}, "PBEsol against r²SCAN+rVV10": {"on_each_member's_sign": {"agree": 5, "disagree": 0}, "on_each_pair's_order": {"agree": 10, "disagree": 0}, "mean_difference": -0.72, "mean_absolute_difference_as_percent_of_the_mean_size": 0.5, "mean_absolute_difference_in_changes_between_members_as_percent_of_their_mean_size": 13.8}, "LDA against r²SCAN+rVV10": {"on_each_member's_sign": {"agree": 5, "disagree": 0}, "on_each_pair's_order": {"agree": 10, "disagree": 0}, "mean_difference": 1.54, "mean_absolute_difference_as_percent_of_the_mean_size": 1.2, "mean_absolute_difference_in_changes_between_members_as_percent_of_their_mean_size": 16.3}}}]}